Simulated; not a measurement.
{"formula": "Ba3Ga2", "space_group": "P6_3/m", "property": "electric field gradients and quadrupole couplings", "method": {"name": "r²SCAN", "program": "dft", "known_error": "In our tests on 74 crystals, none a known magnet or with a U, 83 quadrupole couplings lay typically 10% from the measured ones, but small ones can be far off, and in four salts with nearly degenerate d orbitals Fe's Mössbauer splittings were mostly 1.6 to 3 times too large."}, "caution": "Some of these results are doubtful; see the notes after them.", "values": {"sites": null}, "structure": {"cell": {"a": 9.589, "c": 4.982}, "sites": [["Ba", "6h", 0.3844, 0.0948, 0.25], ["Ga", "2b", 0, 0, 0], ["Ga", "2c", "1/3", "2/3", 0.25]], "relaxed_in": "r²SCAN", "starting_structure": "a calculated one from the Open Quantum Materials Database"}, "ground_state": {"method": "r²SCAN", "program": "dft", "energy_above_hull_meV_per_atom": 63, "magnetic_order": "antiferromagnetic"}, "notes_on_the_results": {"notes": ["The run for the nuclei lost most of the crystal's weak moments, so its values aren't those of the magnetic state.", "The gradients are for atoms at rest. Vzz is the tensor's principal value of largest size, in 10²¹ V/m², and η its asymmetry. C_Q is the size of eQVzz/h, for ⁶⁹Ga, which has spin 3/2 and Q = +171 mb (Stone, IAEA, INDC(NDS)-0833, 2021). A site's number counts its element's sites in the structure's order. None is given as a value, since a gradient at Ga didn't settle.", "The gradient at Ga1 didn't settle, since its Vzz of about +0.43 changes by 0.31 on a coarser mesh of k-points.", "At Ga2, Vzz = +3.54 along c and η = 0, so ⁶⁹Ga has C_Q = 14.6 MHz and its NQR line at 7.32 MHz.", "By Löwdin's projections, Ga2's p orbital along the axis of Vzz holds 0.68 electrons, and the two across it 0.87 each on average. These counts move charge from anions to cations, so they compare only between sites with like neighbours, and to about 0.03 electron. In our tests an imbalance of under 0.2 electron followed the gradient poorly.", "Vzz at other sites: Ba −9.13.", "At another element's site that isn't called unsure, a coarser mesh of k-points may change the gradient by up to a quarter, or by 0.04 × 10²¹ V/m² where it is small.", "The remaining notes are on the crystal's structure and ground state.", "Another structure of this formula, one built by analogy with a form of Eu₃Ga₂, in space group C2/c, lies 63 meV per atom below the crystal.", "DFT often gives a metal weak moments that the real one lacks, so this one's may not be real."]}, "run_times": {"this_property": ["r²SCAN single point with electric field gradients, 2 runs (20 atoms, spin-polarised): 2.5 min (135 k-points) and 3.9 min (324 k-points) on 16 vCPUs (Intel Xeon).", "r²SCAN single point, 2 runs (20 atoms, 135 k-points, spin-polarised): 3.8 to 4.0 min each on 16 vCPUs (Intel Xeon).", "Together these used 3.8 vCPU-hours."]}}